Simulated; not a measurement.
{"film": "amorphous In–Ga oxide (In:Ga = 2:1)", "defect": "an oxygen vacancy", "method": "Plane-wave PAW DFT in VASP 6.6.1, with the potentials In_d, Ga_d_GW, Zn, O and H, at 450 eV, in a periodic amorphous cell of about 72 metal atoms, made self-consistent at the one k-point (¼, ¼, ¼). Each run begins with a rough one in PBEsol, which in a charged cell gives a BRMIX warning, as it starts from neutral atoms. Every run is a single point at a structure that r²SCAN relaxed in our DFT code, in a cell that a learned potential had quenched. A defect's structure is a minimum from a search about one site. It needn't be the lowest there, nor its charge the stable one. The cell has one defect for about 100 O, and a uniform background cancels any charge. Its O are matched to the perfect film's by the least movement, which also names any vacant site, and a distance from the defect is from the nearest of that site and its H. r²SCAN and LAK are meta-GGAs, and HSE06 is a screened hybrid. A shift is a core electron's binding energy, as XPS sees it, less its element's mean in the perfect cell. An initial-state shift has no hole, and is that of the depth of r²SCAN's 1s level, for the metals too. A shift with the hole comes from the cost in total energy of taking an electron from one atom's O 1s, In 3d, Ga 2p or Zn 2p shell and out of the cell, while the valence electrons relax, without spin, and the atoms and the other core electrons are held. That cost less the 1s level's depth is set against its mean over eight O, or two atoms of that metal, drawn at random from the perfect cell, and the difference is added to the initial-state shift. A defect's cell is aligned with the perfect one on the levels of the half of the atoms that lie furthest from the defect. The atoms described are any hydroxyl's O, the nearest metal to any H on metal and, where electrons are trapped, the nearby metal or pair of metals whose spheres gain most s electrons in r²SCAN. Beside an H, those must also match the metals that hold the electrons in our DFT code. If that leaves no O or no metal, the most changed one is added, which is that within 4 Å whose 1s level the defect moves most, up or down. In, Ga and Zn count as bonded to O within 2.65, 2.35 and 2.5 Å, and to H within 2.45, 2.2 and 2.25, and H to O within 1.3.", "film's_making": "The film is modelled by 8 cubic, periodic and stoichiometric cells of 180 atoms, with no surface and no hydrogen of their own. A learned potential cooled each from a melt, at 10 K/ps from 1,900 to 700 K, at no pressure. r²SCAN relaxed the cells to zero pressure, though a cube keeps a shear stress of about 1 GPa, and aged them: it put a vacancy (neutral, and +2) or a proton at each O, or a hydride beside each metal atom, relaxed, undid that and relaxed again, and kept any form that was over 0.04 eV lower with no O–O or metal–metal bond. A wider search can still find lower ones. A sputtered or ALD film isn't made so, and its structure may differ.", "known_errors": "An initial-state shift can have the wrong sign beside a defect: in our first 450 or so defects, r²SCAN's hole added 0.4 to 1.0 eV at a hydroxyl, and took 0.3 to 1.0 eV from a metal with trapped electrons, 0.2 ± 0.1 from a hydride's metal and 0.1 ± 0.2 from an O beside a vacancy. Beside a charged defect that was alone, with no free carriers, the shifts would be roughly 0.2 eV higher for each positive charge and lower for each negative one, which can be 100% of them, and that isn't added. The few drawn atoms leave the zero of the shifts with a hole unsure by about 0.04 eV, or 8% of a shift of 0.5 eV. In five defects' cells, a cutoff of 600 eV or four k-points moved r²SCAN's shifts by at most 0.01 eV, or 2% of their mean size. Between gases, such shifts were within about 5% of those of PySCF with all electrons, though each metal had only two or three gases. No larger cell was tried, and no second code has repeated a film.", "lab_check": "Against hydroxyls' measured O 1s shifts in eight crystalline hydroxides and oxyhydroxides, r²SCAN's were 14% (0.16 eV) off on average, mostly too small, which passes our bar of 25%. LAK's and HSE06's were 12% off. In amorphous InGaZnO₄, ZnGa₂O₄ and ZnAl₂O₄, seven separations of O 1s from a metal's line, less the same in that metal's own oxide, were 92% (0.23 eV) off in r²SCAN, which misses that bar, though the sources themselves scatter by 0.1 to 0.3 eV. The shifts of metal–metal bonds in GaSe and InSe had the right sign and were 33% too small, but are too few for a test. No shift at a vacancy or a hydride was checked.", "series": "XPS shifts: oxygen vacancies in amorphous In–Ga oxide (In:Ga = 2:1)", "cell": {"name": "cell 6, site 115", "atoms_with_no_defect": "In48 Ga24 O108", "side_Å": 13.28, "film's_density_g/cm³": 6.44}, "charge": "0", "metals_about_the_vacant_site_in_the_perfect_film": "In3", "atoms_within_4_Å_of_the_defect_or_described_below,_by_their_numbers_in_this_cell,_xyz_in_Å": "the vacant site: 0.00 0.00 0.00; In 25: -1.34 -1.06 -0.30; In 46: 1.66 -1.11 -0.34; In 40: 0.01 0.12 2.24; O 112: -0.77 1.87 1.21; O 106: 1.32 -0.32 -2.33; O 75: 1.37 -1.46 1.86; O 104: -2.48 0.26 -1.62; In 19: 0.27 3.20 -0.14; O 72: 3.22 0.12 0.43; O 87: -3.05 -0.22 1.19; O 141: -0.79 -2.70 -1.70; O 85: -1.29 -1.96 2.30; In 17: -2.78 1.84 0.28; O 155: 2.07 2.42 -1.23; Ga 62: 2.14 1.26 -2.67; O 171: -1.72 3.24 -0.94; O 105: 1.57 0.94 3.35; Ga 58: 0.45 -3.16 2.24; O 89: 2.40 -2.87 -1.21; O 95: -1.50 0.71 3.58; O 103: 1.79 3.31 1.33; O 90: -3.01 -2.62 -0.21", "about_this_form": ["In r²SCAN this form's highest filled level lies 0.3 to 0.7 eV under the conduction edge. "], "atoms": [{"line": "O 1s of atom 90", "is": "the most changed O within 4 Å", "neighbours_(and_how_many_O_each_metal_has)": "Ga at 1.99 Å (4 O), In at 2.16 Å (5 O), In at 2.20 Å (5 O), In at 2.28 Å (4 O)", "from_the_defect_Å": 3.99, "in_the_perfect_film": "In at 2.06 Å (5 O), In at 2.11 Å (5 O), In at 2.15 Å (5 O)", "moved_from_there_Å": 0.25, "initial-state_shift_in_r²SCAN_eV": 0.7, "of_which_the_change_from_the_perfect_film_eV": 0.57, "shift_with_the_hole_eV": {"r²SCAN": 0.51, "LAK": 0.52, "HSE06": 0.54}}, {"line": "In 3d of atom 25", "is": "a metal with a share of the trapped electrons", "neighbours": "O at 2.19, 2.22, 2.28 and 2.42 Å; nearest metal Ga at 2.94 Å", "from_the_defect_Å": 1.74, "in_the_perfect_film": "O at 2.07, 2.12, 2.15, 2.15 and 2.25 Å; nearest metal Ga at 3.10 Å", "moved_from_there_Å": 0.37, "s_electrons_gained_in_r²SCAN": 0.15, "initial-state_shift_in_r²SCAN_eV": 0.65, "of_which_the_change_from_the_perfect_film_eV": 0.69, "shift_with_the_hole_eV": {"r²SCAN": -0.11, "LAK": -0.08, "HSE06": -0.14}}, {"line": "In 3d of atom 46", "is": "a metal with a share of the trapped electrons", "neighbours": "O at 2.10, 2.13, 2.17 and 2.24 Å; nearest metal In at 2.99 Å", "from_the_defect_Å": 2.02, "in_the_perfect_film": "O at 2.08, 2.10, 2.11, 2.17 and 2.26 Å; nearest metal In at 3.30 Å", "moved_from_there_Å": 0.1, "s_electrons_gained_in_r²SCAN": 0.05, "initial-state_shift_in_r²SCAN_eV": 0.6, "of_which_the_change_from_the_perfect_film_eV": 0.45, "shift_with_the_hole_eV": {"r²SCAN": 0.03, "LAK": 0.0, "HSE06": 0.03}}], "other_atoms_within_4_Å": {"columns": "the atom (and its neighbours), its distance from the defect in Å, its initial-state shift in r²SCAN, and the change in that from the perfect film, in eV", "rows": ["In 40 (5 O, was 6 O) 2.24 0.61 0.48", "O 112 (In4) 2.36 0.50 0.50", "O 106 (In2Ga) 2.70 0.19 0.25", "O 75 (In3Ga) 2.73 0.36 0.38", "O 104 (In2Ga2, was InGa2) 2.98 0.05 0.21", "In 19 (5 O) 3.22 0.34 0.11", "O 72 (In4) 3.25 0.16 0.04", "O 87 (In3Ga) 3.28 0.28 0.10", "O 141 (In2Ga) 3.29 -0.23 -0.25", "O 85 (In2Ga2) 3.29 0.34 0.07", "In 17 (6 O) 3.35 0.39 0.14", "O 155 (In3Ga) 3.41 0.27 -0.01", "Ga 62 (4 O) 3.65 -0.19 0.05", "O 171 (In2Ga) 3.78 -0.03 0.10", "O 105 (In3Ga) 3.82 0.04 0.00", "Ga 58 (5 O) 3.90 0.13 0.10", "O 89 (In3Ga) 3.93 0.29 -0.19", "O 95 (In2Ga2) 3.95 0.42 0.16", "O 103 (In3Ga) 3.99 -0.13 0.06"]}, "initial-state_shifts_in_r²SCAN_of_the_cell's_107_O": {"mean_change_from_the_perfect_film_of_the_15_within_4_Å_eV": 0.13, "greatest_eV": {"here": 0.8, "at_the_same_sites_in_the_perfect_film": 0.8}, "number_over_+0.8_eV": {"here": 1, "at_the_same_sites_in_the_perfect_film": 0}}, "mean_seconds_for_one_hole_on_16_vCPUs,_with_the_last_two_starting_from_r²SCAN's_orbitals": {"the start in PBEsol": 301, "r²SCAN": 453, "LAK": 663, "HSE06": 2876}, "run_times": ["r²SCAN ground state, with core levels and field gradients, in VASP, 2 runs (179 to 180 atoms): 545 to 1,001 s each on 16 vCPUs (AMD EPYC, Intel Xeon).", "single points with a core hole in r²SCAN, then LAK, then HSE06, in VASP, 3 runs (179 atoms): 2,819 to 5,064 s each on 16 vCPUs (AMD EPYC, Intel Xeon).", "LAK ground state, with core levels and field gradients, in VASP (179 atoms): 899 s on 16 vCPUs (AMD EPYC).", "HSE06 ground state, with core levels and field gradients, in VASP (179 atoms): 2,838 s on 16 vCPUs (Intel Xeon)."]}